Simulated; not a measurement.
{"formula": "Sr5SnSe6", "space_group": "C2/m", "property": "effective masses", "method": {"name": "r²SCAN+rVV10 without spin–orbit coupling or phonons, as the bare bands' conductivity masses, averaged over each edge's carriers at 300 K", "program": "The DFT code and BoltzTraP2 26.3.1", "known_error": "In our tests against HSE06 with spin–orbit coupling, r²SCAN's mean masses were 8% off for the electrons of 12 semiconductors and 13% off for the holes of nine, which were mostly too light."}, "notes": ["A carrier's mass is the harmonic mean over directions.", "The distance to the next band is the least at one k-point, among the states within 0.1 eV of the edge.", "Coordinates of k are in the reciprocal axes of the conventional cell.", "The remaining notes are on the crystal's structure and ground state.", "The gap in r²SCAN+rVV10 is typically 20 to 30% too narrow, by our tests."], "values": {"electron_mass_mₑ": 0.41, "electron_masses_by_direction_mₑ": {"at 7° from [10−1]": 0.42, "across that direction": 0.41}, "electron_density_of_states_mass_mₑ": 1.0, "effective_density_of_conduction_states_at_300_K_per_cm3": 2.5e+19, "conduction_bottom_at": "zone-boundary point k = (0, 1, 0)", "distance_to_the_next_conduction_band_eV": 0.53, "hole_mass_mₑ": 2.7, "hole_masses_by_direction_mₑ": {"at 2° from [101]": 1.7, "at 2° from [10−1]": 3.3, "along b": 4.9}, "hole_density_of_states_mass_mₑ": 4.0, "effective_density_of_valence_states_at_300_K_per_cm3": 2e+20, "valence_top_at": "zone-boundary point k = (0, 0, 0.5)", "distance_to_the_next_valence_band_eV": 0.64}, "structure": {"cell": {"a": 7.608, "b": 13.177, "c": 7.607, "beta": 109.46}, "sites": [["Sr", "2a", 0, 0, 0], ["Sr", "4g", 0, 0.3343, 0], ["Sr", "4h", 0, 0.1669, 0.5], ["Sn", "2d", 0, 0.5, 0.5], ["Se", "4i", 0.2522, 0, 0.7477], ["Se", "8j", 0.2479, 0.3349, 0.7483]], "relaxed_in": "r²SCAN+rVV10", "starting_structure": "a calculated one from the Alexandria database"}, "ground_state": {"method": "r²SCAN+rVV10", "program": "dft", "energy_above_hull_meV_per_atom": 24, "magnetic_order": "none"}, "run_times": {"this_property": ["r²SCAN+rVV10 single point with band energies, 6 runs (12 atoms, 3×3×3 k-mesh): from 10 s (bands at 52 k-points) to 24 s (bands at 320 k-points) on 16 vCPUs (AMD EPYC), summing to 1.7 min.", "BoltzTraP2, band interpolation and Boltzmann transport (12 atoms, 3 bands, 750 irreducible k-points): 24 s on 4 vCPUs (AMD EPYC).", "Together these used 29 vCPU-minutes."]}}